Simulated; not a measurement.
{"formula": "Ba2LaSnS5", "space_group": "Cmc2_1", "property": "Seebeck coefficient against doping and temperature", "of": {"carriers": "holes"}, "method": {"name": "Boltzmann equation at a constant relaxation time, on r²SCAN's bands with spin–orbit coupling and without rVV10", "program": "The DFT code and BoltzTraP2 26.3.1", "known_error": "In our tests on six undoped semimetals at 300 K, it had the wrong sign in four, and missed the measured coefficients by 9 to 177 μV/K. In later tests with the DFT code on ScAs and WSi₂, whose bands overlap by over 1 eV, it had the right signs, and missed their small coefficients by up to 7 μV/K. Our only test on a doped crystal whose bands overlap by over 0.1 eV in r²SCAN was Cu₃SbSe₄, which is really a semiconductor, and there it missed measured coefficients by up to 340 μV/K. Our checks add no k-points between the lines that a note describes, so a value can occasionally be off by several times what they show, above all where many bands cross near an edge, as in a supercell."}, "notes": ["Each mass is that of one parabolic band with as many holes and the same conductivity or Seebeck coefficient. Those are of the holes alone, and count the undoped crystal's own among them. The Seebeck mass is null where no such band was found.", "While one sign of carrier conducts, the coefficient depends on how the relaxation time changes with energy, and not on its length. The second set of values has scattering in proportion to the density of states, which in doped crystals missed measurements by more, nearly always falling short, and sometimes had the wrong sign. Among undoped semimetals it had the measured sign in CoSi, NbP, NbAs, TaAs and ScAs, but on r²SCAN's bands not in Fe₂VAl.", "Doping only moves the Fermi level in the static crystal's bands, which is crude at 10²¹ per cm³. Phonon drag and polarons are left out, and whether the crystal can be so doped or so heated isn't calculated."], "caution": "Some of these results are doubtful; see the notes after them.", "structure": {"cell": {"a": 4.508, "b": 17.993, "c": 12.454}, "sites": [["Ba", "4a", 0, 0.1125, 0], ["Ba", "4a", 0, 0.128, 0.3709], ["La", "4a", 0, 0.2121, 0.668], ["Sn", "4a", 0, 0.4561, 0.2331], ["S", "4a", 0, 0.0448, 0.6473], ["S", "4a", 0, 0.2898, 0.0215], ["S", "4a", 0, 0.3198, 0.3167], ["S", "4a", 0, 0.365, 0.6831], ["S", "4a", 0, 0.4952, 0.9155]], "relaxed_in": "r²SCAN+rVV10", "starting_structure": "a calculated one from the Alexandria database"}, "values": {"net_doping_per_cm3": [1e+18, 1e+19, 1e+20, 1e+21], "seebeck_coefficient_microvolt_per_K": {"300 K": [2, 2, 2, -2], "600 K": [4, 4, 3, -4], "900 K": [6, 6, 4, -6]}, "seebeck_coefficient_with_scattering_by_density_of_states_microvolt_per_K": {"300 K": [4, 4, 3, -4], "600 K": [8, 8, 6, -8], "900 K": [12, 11, 9, -13]}, "seebeck_coefficient_by_axis_microvolt_per_K": {"a": {"300 K": [2, 2, 2, -2], "600 K": [4, 4, 3, -4], "900 K": [5, 5, 4, -7]}, "b": {"300 K": [null, null, null, 28], "600 K": [null, null, null, 57], "900 K": [null, null, null, 89]}, "c": {"300 K": [null, null, null, null], "600 K": [null, null, null, null], "900 K": [null, null, null, null]}}, "conductivity_over_relaxation_time_1e18_per_ohm_m_s": {"300 K": [86, 86, 87, 84], "600 K": [85, 85, 86, 84], "900 K": [85, 85, 86, 84]}, "conductivity_over_relaxation_time_by_axis_1e18_per_ohm_m_s": {"a": {"300 K": [250, 250, 260, 250], "600 K": [250, 250, 260, 250], "900 K": [250, 250, 250, 250]}, "b": {"300 K": [null, null, null, 0.14], "600 K": [null, null, null, 0.15], "900 K": [null, null, null, 0.16]}, "c": {"300 K": [null, null, null, null], "600 K": [null, null, null, null], "900 K": [null, null, null, null]}}, "undoped_seebeck_coefficient_microvolt_per_K": {"300 K": 2, "600 K": 4, "900 K": 6}, "undoped_seebeck_coefficient_with_scattering_by_density_of_states_microvolt_per_K": {"300 K": 4, "600 K": 8, "900 K": 12}, "undoped_seebeck_coefficient_by_axis_microvolt_per_K": {"a": {"300 K": 2, "600 K": 4, "900 K": 6}, "b": {"300 K": null, "600 K": null, "900 K": null}, "c": {"300 K": null, "600 K": null, "900 K": null}}, "undoped_conductivity_over_relaxation_time_1e18_per_ohm_m_s": {"300 K": 86, "600 K": 85, "900 K": 85}, "undoped_conductivity_over_relaxation_time_by_axis_1e18_per_ohm_m_s": {"a": {"300 K": 250, "600 K": 250, "900 K": 250}, "b": {"300 K": null, "600 K": null, "900 K": null}, "c": {"300 K": null, "600 K": null, "900 K": null}}, "undoped_carriers_of_each_sign_per_cm3": {"300 K": 1.9e+21, "600 K": 1.9e+21, "900 K": 1.9e+21}, "fermi_level_below_the_valence_band_top_eV": {"300 K": [1.02, 1.02, 1.07, 1.55], "600 K": [1.02, 1.02, 1.07, 1.55], "900 K": [1.02, 1.02, 1.07, 1.54]}, "conductivity_mass_in_electron_masses": {"300 K": [1.1, 1.1, 1.2, 1.4], "600 K": [1.1, 1.1, 1.2, 1.5], "900 K": [1.2, 1.2, 1.2, 1.5]}, "seebeck_mass_in_electron_masses": {"300 K": [null, null, null, null], "600 K": [null, null, null, null], "900 K": [0.076, null, null, null]}, "highest_power_factor_over_relaxation_time_1e10_W_per_m_K2_s": {"300 K": null, "600 K": null, "900 K": 0.29}, "doping_at_that_power_factor_per_cm3": {"300 K": null, "600 K": null, "900 K": 1e+17}, "seebeck_coefficient_at_that_power_factor_microvolt_per_K": {"300 K": null, "600 K": null, "900 K": 6}, "overlap_of_these_bands_eV": 2.4}, "ground_state": {"method": "r²SCAN+rVV10", "program": "dft", "energy_above_hull_meV_per_atom": 56, "magnetic_order": "none"}, "notes_on_the_results": {"notes": ["The undoped crystal's own electrons and holes change the coefficient by 10 μV/K or more up to 10²¹ per cm³ at 300 K, up to 10²¹ at 600 K and up to 10²¹ at 900 K, and the second set's often at heavier doping and lower temperature too. Those values, of which some even have their sign reversed, hang on the overlap, and on giving electrons and holes the same relaxation time. r²SCAN can close a real gap. HSE06 gives these bands no gap.", "The bands have an overlap of 2.40 eV, against an overlap of 2.40 eV without spin–orbit coupling. A narrow gap or an overlap can change much with the method, and these results with it. r²SCAN puts empty f bands too low and filled ones too high, so these results would be unreliable if the narrow f bands of La lay near a band edge, which this calculation doesn't tell.", "The sums count the calculated bands' states within 1.2 eV of the band edges, with BoltzTraP2's limit on the Fermi function's argument (fd._FD_XMAX) set to 60. For the second set, our script finds the mean squared velocity at each energy in bins of 0.005 meV, on up to eight randomly shifted k-meshes.", "BoltzTraP2 interpolated the bands from 2,670 k-points that symmetry leaves distinct, and misses further points in and around the overlap by about 3 meV. The crystal's lattice planes lie up to 12.5 Å apart, so each k-point near a band edge was put on a line of 16 across the zone, at right angles to those planes. As a check, the sums were repeated with lines of half as many, and with a Fourier series that is smoother from one line to the next, and on a coarser mesh of the interpolated bands, each time with other random shifts. That changes the given tables of Seebeck coefficients and conductivities by 4% or less, with a coefficient's size taken as at least 86 μV/K and at most 500. Any that it changes by over 5%, or doesn't give, is null, as is an axis's coefficient wherever its conductivity is. So is any mass or power factor that rests on one, or itself changes by over 10%, or whose best doping isn't settled.", "If the real crystal has a gap, even HSE06 may leave it too narrow or closed, since the structure was relaxed without one, which can move the bonds that set it.", "The undoped values hang on the overlap, and the coefficient above all on the assumption that electrons and holes have the same relaxation time.", "The values without an axis are for grains of all orientations side by side. It can conduct under 5% as well along b and along c as it does at best, so the coefficient there is of little use, and a few carriers of the other sign can set it.", "The highest power factor is sought among the dopings of 10¹⁷ to 10²¹ per cm³ that give the coefficient the carriers' own sign, and leave the Fermi level within 0.5 eV of the overlap. At 900 K it is still rising at one of those limits. At 900 K its coefficient is under 100 μV/K in size, so the carriers' own conduction of heat would leave a poor thermoelectric."]}, "run_times": {"this_property": ["r²SCAN single point (18 atoms, 24 k-points): 23 s on 4 vCPUs (AMD EPYC).", "r²SCAN single point (18 atoms, 180 k-points): 25 s on 16 vCPUs (AMD EPYC).", "r²SCAN single point with band energies (18 atoms, 120 k-points, bands at 99 k-points): 43 s on 16 vCPUs (AMD EPYC).", "r²SCAN+SOC single point with band energies, 6 runs (18 atoms, 120 k-points): from 92 s (bands at 28 k-points) to 6.4 min (bands at 128 k-points) on 16 vCPUs (Intel Xeon), summing to 28 min.", "r²SCAN+SOC single point with band energies, 9 runs (18 atoms, 120 k-points): from 4.7 min (bands at 223 k-points) to 7.4 min (bands at 224 k-points) on 16 vCPUs (Intel Xeon), summing to 53 min.", "BoltzTraP2, band interpolation and Boltzmann transport, 4 runs (18 atoms, 46 bands): from 87 s (1,785 irreducible k-points) to 3.1 min (2,670 irreducible k-points) on 4 vCPUs (AMD EPYC), summing to 8.5 min.", "Together these used 22 vCPU-hours."]}}